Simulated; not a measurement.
{"material": "amorphous C₅₈Si₁₆N₁₄H₁₂ at 2.920 g/cm³", "nominal_atomic_percent": {"C": 58.0, "H": 12.0, "N": 14.0, "Si": 16.0}, "how_its_cells_were_made": "Learned potentials (NEPs) cooled 6 melts of about 108 atoms (starting temperature 4000 K) at 35 K/ps, at the stated density. Of several coolings of each, the amorphous one of lowest energy was annealed by the learned potential PET-MAD. The amorphous ones were 4 from NEP89. VASP, in r²SCAN+rVV10 without spin, then relaxed each glass's atoms at 0 K. Springs hindered gas molecules from forming while it was hot. The density is an input. So fast a quench leaves far more dangling bonds than a real film has, and the composition may really crystallise or unmix.", "caution": "Some of these results are doubtful; see the notes after them.", "cell": "Number 2 of 4. One cell's values scatter about the glass's.", "atoms_in_the_cell": {"C": 62, "H": 13, "N": 15, "Si": 17}, "structure": {"method": "A learned potential's quench, last relaxed in r²SCAN+rVV10 by our DFT code.", "cubic_cell_side_angstrom": 9.367, "positions_angstrom": {"C": [[6.83, 5.8, 3.23], [9.18, 0.86, 4.7], [5.37, 4.96, 6.6], [5.68, 8.26, 7.58], [5.17, 7.09, 0.66], [7.79, 0.62, 5.23], [0.83, 5.28, 4.95], [6.13, 7.34, 1.55], [4.33, 0.13, 4.91], [4.63, 9.31, 2.27], [7.16, 8.88, 4.59], [8.7, 4.47, 1.64], [7.56, 7.2, 8.74], [2.38, 3.85, 3.83], [7.08, 1.19, 3.03], [1.09, 2.4, 2.37], [0.52, 4.84, 2.47], [7.98, 1.7, 4.1], [0.33, 6.13, 6.13], [5.23, 1.14, 1.44], [4.73, 2.84, 4.54], [3.31, 2.81, 3.97], [8.39, 3.18, 1.42], [8.48, 7.37, 2.15], [5.88, 4.63, 3.13], [1.3, 3.65, 2.94], [6.23, 4.63, 5.49], [8.61, 1.25, 8.68], [4.57, 1.78, 0.45], [5.65, 4.0, 4.37], [6.63, 7.1, 7.58], [0.01, 1.16, 0.59], [3.92, 1.07, 5.99], [6.47, 1.73, 1.91], [7.55, 0.19, 8.55], [8.08, 5.93, 9.11], [7.47, 7.25, 6.34], [7.66, 4.81, 5.37], [6.38, 0.15, 7.78], [7.91, 5.52, 1.01], [5.79, 8.36, 2.63], [0.01, 2.17, 1.49], [5.93, 5.76, 7.8], [1.93, 1.34, 2.58], [6.54, 3.22, 9.31], [0.51, 1.82, 5.67], [7.91, 8.37, 9.27], [6.67, 7.8, 5.26], [8.24, 6.14, 5.75], [7.99, 5.62, 4.19], [0.03, 5.74, 3.69], [8.58, 8.53, 1.24], [5.1, 2.96, 9.03], [4.9, 6.07, 8.93], [0.6, 9.22, 0.99], [7.03, 2.77, 1.13], [2.27, 5.12, 4.61], [7.28, 6.48, 1.95], [6.76, 9.23, 3.32], [3.07, 1.55, 3.33], [0.0, 7.18, 3.13], [4.03, 0.51, 3.52]], "H": [[4.01, 0.58, 6.95], [3.55, 1.48, 0.31], [2.76, 1.19, 8.35], [7.98, 9.32, 1.69], [4.28, 3.74, 2.52], [3.96, 8.51, 5.18], [8.21, 8.01, 6.6], [5.39, 0.01, 5.06], [6.71, 5.1, 8.19], [5.19, 2.06, 3.91], [1.45, 2.22, 5.31], [0.5, 4.24, 5.13], [2.92, 1.47, 5.9]], "N": [[1.95, 1.79, 8.27], [3.07, 8.47, 9.08], [2.74, 6.82, 2.05], [1.97, 8.07, 4.64], [4.24, 6.47, 4.51], [4.94, 4.43, 2.15], [4.9, 2.18, 5.95], [3.0, 4.04, 7.13], [1.0, 8.74, 7.35], [7.42, 2.77, 6.81], [0.29, 3.87, 8.16], [1.17, 6.48, 9.13], [2.97, 6.86, 6.84], [1.45, 0.03, 2.22], [2.62, 4.29, 0.5]], "Si": [[0.76, 8.76, 3.69], [5.67, 7.05, 4.02], [4.34, 4.54, 0.47], [1.39, 8.19, 8.96], [4.03, 7.5, 8.0], [0.67, 1.06, 7.38], [8.1, 2.99, 8.34], [1.98, 3.49, 8.39], [2.78, 6.72, 3.78], [1.77, 5.66, 1.19], [0.18, 5.57, 8.01], [8.4, 3.05, 5.41], [3.56, 5.47, 5.97], [3.7, 8.05, 1.23], [6.58, 1.38, 6.47], [1.54, 7.58, 6.22], [4.57, 3.42, 7.27]]}}, "density": {"method": "It's an input.", "g_per_cm3": 2.92}, "pressure": {"method": "The static pressure at that density, in r²SCAN+rVV10 by our DFT code.", "known_error": "It was within 1.5 GPa of VASP's in 19 films. It depends on the quench, and isn't a prediction of a deposited film's stress.", "caution": "Some of these results are doubtful; see the notes after them.", "gpa": 11.1, "notes_on_the_results": {"caution": ["At this density the quenched network is strongly compressed, so the values below aren't those of a film that is free of stress."]}}, "thermal_conductivity": {"method": "Calculated by the harmonic theory of Allen and Feldman, in r²SCAN+rVV10 without spin, by our plane-wave PAW DFT code. That relaxed the cell's atoms again at its volume, to 0.003 eV/Å, and found its force constants by perturbation theory, at 500 eV and the k-point (¼, ¼, ¼). They were interpolated to 4×4×4 wavevectors. The long-ranged forces of the Born charges are left out in this cell, where the filled and empty levels at that k-point, which may be a defect's, lie within 0.5 eV, and the levels there are smeared by 0.05 eV. A mode's diffusivity sums its couplings to the others by the heat flux, and we gave that sum's delta function a Gaussian's standard deviation of 2.4 meV, which is four spacings of the lower half of the modes. The modes have Bose–Einstein statistics, and the structure is frozen at every temperature. Anharmonicity, the long free paths of sound waves, any electrons' heat and a film's interfaces are left out.", "known_error": "It failed its check, and can read far too low. For 17 films of silicon nitride, silicon and carbon at room temperature, it gave a median 0.7 of the measured value, and 0.4 to 1.0 for eight in ten. It told them apart no better than one constant does. Hydrogenated silicon came out at a third of the measured value, and a bulk diamond-like carbon at under a tenth. Three carbon films read 0.8 to 1.5 at room temperature, and 0.4 to 0.9 at 100 K.", "cautions": ["Some of these results are doubtful; see the notes after them."], "at_300_k_w_per_m_k": 1.49, "along_x_y_and_z_at_300_k_w_per_m_k": [1.46, 1.5, 1.52], "by_temperature_w_per_m_k": {"100 K": 0.455, "150 K": 0.792, "200 K": 1.08, "250 K": 1.31, "300 K": 1.49, "400 K": 1.74, "500 K": 1.9, "600 K": 2.0}, "notes_on_the_results": {"cautions": ["In this cell, halving or doubling the Gaussian changes the value at 100 K by 27%."]}}, "notes_on_the_results": {"caution": ["Some or all of this glass's cells have partly unmixed, into domains about as wide as a cell. So the values can depend on the cell's size, and needn't be a uniform glass's."], "remarks": ["2 of the 6 melts ended with crystallites or stacked layers, and are left out."]}, "run_times": ["r²SCAN+rVV10 relaxation, perturbation theory and Allen–Feldman sums in our DFT code (107 atoms): 417 s on 16 vCPUs (AMD EPYC)."]}